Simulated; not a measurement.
{"formula": "V6CrNi", "space_group": "Cmmm", "property": "magnetic ground state among collinear orders", "method": {"name": "r²SCAN", "program": "our DFT code", "known_error": "On metals of V to Ni other than oxides and halides in our tests, it told rightly whether a magnet has a net moment or is an antiferromagnet in 82 of 96, made strong magnets' net moments 14% too large on average, and gave moments to 13 of 22 that have no magnetic order. Its competing phases and elements may have used any of our builds. Put on one zero, their energies agreed within 0.13 meV per atom in nine of ten, but about one magnetic run in fifty ended in another state."}, "notes": ["The moments are spins alone, and a site's is that within a sphere whose radius is about 0.4 of its atom's shortest bond.", "A label such as V1 counts that element's sites, in the structure's order.", "The polarisation is averaged over about 0.1 eV.", "Moments that are too large can reverse the polarisation's sign, as they do in iron.", "r²SCAN puts the magnetic metals Cr, Fe and Co too low in energy beside many of their compounds, so one that has been made can seem unstable, most of all where that element is among its competing phases.", "In our tests r²SCAN made most magnetic metals' net moments too large, a few by over half. A weak moment can be several times too large, and even a large one may not be real."], "caution": "Some of these results are doubtful; see the notes after them.", "structure": {"cell": {"a": 5.859, "b": 8.431, "c": 4.063}, "sites": [["V", "4e", 0.25, 0.25, 0], ["V", "4h", 0.2364, 0, 0.5], ["V", "4j", 0, 0.2529, 0.5], ["Cr", "2a", 0, 0, 0], ["Ni", "2b", 0.5, 0, 0]], "relaxed_in": "r²SCAN", "starting_structure": "a calculated one from the Alexandria database"}, "values": {"magnetic_order": "ferromagnetic", "kind_of_order_is_decided_in_this_method": false, "net_moment_μB_per_formula_unit": 0.33, "magnetisation_T": 0.038, "site_moments_μB": {"V1": 0.11, "V2": 0.06, "V3": -0.09, "Cr": -0.08, "Ni": 0.25}, "spin_polarisation_at_fermi_level_percent": 24, "list_of_orders": [{"order": "spins opposed in all of the Cr–V2 pairs at 2.46 Å (0.2 μB on V and 0.3 μB on Cr)", "energy_meV_per_magnetic_atom": -0.5}, {"order": "no moments", "energy_meV_per_magnetic_atom": -0.3}, {"order": "parallel spins", "energy_meV_per_magnetic_atom": 0}]}, "ground_state": {"method": "r²SCAN", "program": "our DFT code", "energy_above_hull_meV_per_atom": 49}, "repeats": [{"of": "relaxation and ground state", "report": ["It gave no result. It was stopped before it finished."], "run_times": {"this_calculation": ["VASP, r²SCAN single point, 24 runs (8 atoms, light settings): from 3.8 min (75 k-points, spin-polarised) to 3.6 h (336 k-points, spin-polarised) on 4 vCPUs (AMD EPYC), summing to 44 h.", "VASP, r²SCAN single point, 22 runs: from 3.3 min (8 atoms, 480 k-points) to 5.4 h (16 atoms, 180 k-points, spin-polarised, light settings) on 16 vCPUs, summing to 42 h.", "The learned potential PET-OMat, finite-difference Hessian to precondition DFT's relaxation (8 atoms): 10 s on 4 vCPUs (AMD EPYC).", "VASP, r²SCAN relaxation (8 atoms, 192 k-points, 2 steps): 3.5 min on 16 vCPUs (AMD EPYC).", "VASP, r²SCAN single point, with its SCF unconverged, 2 runs (8 atoms, 288 k-points, spin-polarised, light settings): 3.3 to 3.4 h each on 4 vCPUs (AMD EPYC).", "VASP, r²SCAN single point, with its SCF unconverged, 2 runs (16 atoms, 180 k-points, spin-polarised, light settings): 2.7 to 3.6 h each on 16 vCPUs (AMD EPYC).", "VASP, check of an input that wasn't run, unfinished: 2 s on 4 vCPUs (AMD EPYC).", "VASP, check of an input that wasn't run, unfinished, 2 runs: 2 s each on 16 vCPUs.", "Together these used 972 vCPU-hours."]}}], "notes_on_the_results": {"notes": ["By their coarse meshes of k-points, the list's energies can be several meV off.", "The magnetic order is undecided, since the lowest states are too close to rank with confidence. One of them has opposed spins and no net moment, and the values are for another. DFT often gives a metal weak moments that the real one lacks, so this one's may not be real.", "No state is clearly lower than this one, of those found from 20 collinear starts. The list's distances and energies, per Ni, are from rougher runs with fewer k-points, on the structure relaxed from parallel spins. With the full k-points, and relaxed only where that promised a gain, the best other state lies 0.4 meV per Ni lower. That is so slight that parallel spins are shown by convention."]}}